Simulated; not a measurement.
{"formula": "C10H16N4O2", "space_group": "P-1", "property": "spin–orbit splittings at the band edges", "method": {"name": "r²SCAN with spin–orbit coupling", "program": "dft", "known_error": "In our tests on 11 semiconductors with no atom heavier than tellurium, r²SCAN's split-off energies were typically 5% under the measured ones (in Carrier and Wei, arXiv:cond-mat/0403409), while its gaps are usually too narrow, and its spin splittings have had only one test against measurement (Sakano et al., arXiv:1205.3005)."}, "notes": ["The bands, and so the gap, were made self-consistent with spin–orbit coupling, with no atom moved.", "The crystal has an inversion, which with time reversal keeps every level twofold, so no band's spins are split.", "Coordinates of k are in the reciprocal axes of the conventional cell.", "The remaining notes are on the crystal's structure and ground state.", "In a crystal of molecules, the gap in r²SCAN+rVV10 was typically 35 to 45% narrower than by G₀W₀ in our tests."], "values": {"r²SCAN_gap_without_the_coupling_eV": 4.43, "r²SCAN_gap_with_the_coupling_eV": 4.43, "valence_top_at": "zone-boundary point k = (0.5, −0.5, 0)", "conduction_bottom_at": "zone-boundary point k = (0, 0.5, −0.5)", "valence_spin_splitting_meV": 0, "valence_spin_splitting_coefficient_α_eV_Å": 0, "conduction_spin_splitting_meV": 0, "conduction_spin_splitting_coefficient_α_eV_Å": 0}, "structure": {"cell": {"a": 7.247, "b": 8.578, "c": 8.578, "alpha": 93.16, "beta": 101.66, "gamma": 101.08}, "sites": [["C", "2i", 0.061, 0.3716, 0.1837], ["C", "2i", 0.0797, 0.1614, 0.696], ["C", "2i", 0.1718, 0.8209, 0.0005], ["C", "2i", 0.1629, 0.2128, 0.5533], ["C", "2i", 0.2479, 0.0746, 0.9437], ["C", "2i", 0.2659, 0.3877, 0.5854], ["C", "2i", 0.34, 0.3509, 0.8805], ["C", "2i", 0.3821, 0.9983, 0.1792], ["C", "2i", 0.4035, 0.8134, 0.6209], ["C", "2i", 0.4215, 0.4101, 0.7386], ["H", "2i", 0.013, 0.6394, 0.7175], ["H", "2i", 0.0269, 0.7677, 0.2869], ["H", "2i", 0.008, 0.0365, 0.6796], ["H", "2i", 0.0453, 0.193, 0.4476], ["H", "2i", 0.1305, 0.4952, 0.1803], ["H", "2i", 0.1654, 0.2944, 0.1958], ["H", "2i", 0.1605, 0.4615, 0.598], ["H", "2i", 0.2459, 0.428, 0.9129], ["H", "2i", 0.2641, 0.1381, 0.5324], ["H", "2i", 0.3288, 0.4279, 0.485], ["H", "2i", 0.3075, 0.7712, 0.6994], ["H", "2i", 0.3237, 0.8189, 0.5001], ["H", "2i", 0.4555, 0.3523, 0.9836], ["H", "2i", 0.4921, 0.5357, 0.7695], ["H", "2i", 0.4685, 0.6567, 0.278], ["H", "2i", 0.4951, 0.2652, 0.3814], ["O", "2i", 0.0754, 0.6696, 0.966], ["O", "2i", 0.4952, 0.0263, 0.3256], ["N", "2i", 0.1428, 0.9253, 0.8952], ["N", "2i", 0.2286, 0.1878, 0.8427], ["N", "2i", 0.2892, 0.8467, 0.1444], ["N", "2i", 0.3712, 0.1168, 0.0877]], "relaxed_in": "r²SCAN+rVV10", "starting_structure": "a measured one from the Crystallography Open Database"}, "ground_state": {"method": "r²SCAN+rVV10", "program": "dft", "energy_above_hull_meV_per_atom": 167, "magnetic_order": "none"}, "notes_on_the_results": {"notes": ["Without the coupling, neither edge is a threefold level that lies clear of the other bands, so no split-off energy is given.", "The remaining notes are on the crystal's structure and ground state.", "Its volume ends 6% smaller than in the measured structure from which it began. The calculation leaves out thermal and zero-point expansion.", "Another structure of this formula, a measured one (COD 2234419) in space group P-1 too, made of separate C₅H₈ON₂ molecules, lies 13 meV per atom below the crystal."]}, "run_times": {"this_property": ["r²SCAN single point, 2 runs (64 atoms): 6 s (24 k-points) and 13 s (80 k-points) on 16 vCPUs (AMD EPYC).", "r²SCAN single point with band energies, 2 runs (64 atoms, 24 k-points): 14 s (bands at 30 k-points) and 15 s (bands at 87 k-points) on 16 vCPUs.", "r²SCAN+SOC single point with band energies (64 atoms, 24 k-points, with a search for the band edges over many further k-points): 15 s on 16 vCPUs (AMD EPYC).", "Together these used 17 vCPU-minutes."]}}